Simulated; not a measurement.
{"molecule": "Cr(acac)", "what": "How (acetylacetonato)chromium ionises, takes up an electron and breaks into ions, in the gas", "formula": "C5H7CrO2", "ligands": {"acac": "acetylacetonato"}, "about": "Each species is calculated as one molecule in vacuum, in its lowest form found. Molecules are chosen to fill series, and some have never been made.", "series": ["The ions of M(acac), in the gas", "The ions of CrX, in the gas", "The ions of Cr(acac)ₙ, in the gas", "Ions by the loss of acac from M(acac), in the gas", "Ions by the loss of X from CrX, in the gas", "Ions by the loss of acac from Cr(acac)ₙ, in the gas"], "method": {"program": "PySCF 2.15.1, with density fitting. Our own code converges most of its orbitals, by direct minimisation, moves the atoms, and does some of its sums in a faster order.", "structures": "Relaxed in ωB97X-D3(BJ) and def2-TZVP (def2-SVP on C and H past 12 atoms), with core potentials beyond Kr, and with diffuse s and p functions for an anion. Differences of its forces gave the harmonic vibrations. Hirshfeld's charges and spins rest on spherical, spin-restricted Hartree–Fock atoms in their ground configurations, with fractional fillings.", "search": "A neutral's shapes, conformers and spins were searched with the learned potential OrbMol-v2, and then with DFT. Each ion was relaxed in its likely spins, first in def2-SVP, from the neutral's structure, from forms that the potential proposed and, with up to 8 atoms, from stretched and bent ones. It's the lowest form that any start reached, even if its bonds changed. Other isomers weren't searched for, and may lie lower.", "energies": "Differences of single points on those structures, with all electrons and scalar relativity (X2C), in x2c-TZVPPall with diffuse s, p and d functions (on H, x2c-TZVPall with a diffuse s). Each electronic state is the lowest found in ωB97X-D3(BJ), and the other methods start from it. Open shells are unrestricted, and so is a singlet where that was found to lower it. The main method is ωB97M-V, whose VV10 term is added after convergence, and B2GP-PLYP is a double hybrid. Each species has the spin that is lowest in ωB97M-V, unless all three other functionals put another lower. PBE0, and r²SCAN more so, tend to spread a hole or an extra electron too widely, which makes such ions too stable. An anion counts only if it holds its electron, in ωB97M-V and at its own structure, since the energy of one that doesn't depends on the basis.", "CCSD(T)": "On BHandHLYP's determinant of the same state, in x2c-QZVPPall with diffuse s to f functions (on H, x2c-TZVPPall with diffuse s and p). The empty orbitals are cut to the natural ones with fillings over about 10⁻⁴, and MP2 adds the rest. The valence is correlated, with the outer core of groups 1 to 12 and the filled d shell of groups 13 and 14. It isn't extrapolated to a complete basis.", "shared_terms": "Every method's value includes the same spin–orbit shift, from two-component X2C with Boettger's screening, in a split-valence basis, with 30% exact and 70% non-collinear Slater exchange, whose spin part is scaled where a transition metal's spin would otherwise change. In tests that scaling itself lowered a state by up to 0.14 eV (2% of an ionisation energy), and which states had it isn't recorded. The shift can also miss much of a degenerate level's lowering, which matters most in small radicals of heavy metals. Adiabatic values and thresholds are for 0 K, with the same unscaled zero-point energies. Vertical ones have none. An affinity is positive where the anion lies below the neutral.", "neutrals_whose_search_was_refined_in_PBE0-D3(BJ)_in_dft": ["acac"]}, "checks_against_measurements": ["On 24 measured vertical ionisation energies of transition metals' compounds (d⁰ and d¹⁰ halides and oxides, metallocenes and two carbonyls), ωB97M-V is off by a mean of 0.22 eV (2.3%), which passes the limit of 5% that was set beforehand, as do its trends. It had no case like this one, so this counts as unchecked.", "On 23 measured adiabatic ionisation energies of transition metals' compounds (small oxides, carbonyls, Cp compounds and three monofluorides), ωB97M-V is off by a mean of 0.22 eV (2.9%), which passes the limit of 5% that was set beforehand, as do its trends. It had no case like this one, so this counts as unchecked.", "On 36 measured adiabatic electron affinities of transition metals' compounds (mostly oxides and carbonyls, with only two halides), ωB97M-V is off by a mean of 0.20 eV (9.8%), which passes the limit of 12% that was set beforehand, as do its trends. It had no case like this one, so this counts as unchecked.", "On 14 measured vertical detachment energies (two thirds of them of metal halides' closed-shell anions), ωB97M-V is off by a mean of 0.13 eV (2.7%), but that is too few to judge. It gave no value for 1 more. Its mean signed error is -2.0%, and its largest is 0.22 eV. Its differences between related molecules are 17% off, and 5 of the 5 that are clearly not zero have the right sign. The other methods' mean errors are PBE0-D3(BJ) 11.1% on 14, r²SCAN-D4 15.0% on 14, B2GP-PLYP-D3(BJ) 5.4% on 14, CCSD(T) 1.2% on 14.", "On 16 measured thresholds of dissociative ionisation (of halomethanes, three hydrides and three carbonyls), ωB97M-V is off by a mean of 0.25 eV (2.1%), which passes the limit of 3% that was set beforehand, as do its trends. It had no case like this one, so this counts as unchecked.", "Vertical affinities and the other thresholds have no check of their own."], "check_of_the_search": "120 of these molecules, of up to 25 atoms, were drawn at random and calculated again from other starts, with twice the search. Of 63 main-group ones, 59 kept their ionisation energies and adiabatic affinity within 0.05 eV (about 0.5% of an ionisation energy), and in 1 a value changed by over 0.2 eV or only one search found the ion. Of 57 with a transition metal, 54 kept their ionisation energies and adiabatic affinity within 0.05 eV (about 0.5% of an ionisation energy), and in none a value changed by over 0.2 eV or only one search found the ion.", "check_in_a_second_code": "Psi4 1.11 repeated ωB97M-V's single points for 56 small molecules drawn at random, from its own first guess and with no search for the electronic state. Of 99 adiabatic ionisation energies and affinities, 88 agree within 0.02 eV (about 0.2% of an ionisation energy, or 1% of an affinity), and 9 differ by over 0.1 eV. In 8 of those Psi4's total energies are the higher, as they would be if it stopped in a higher state. The median difference is 0.3 meV. ", "ionisation": {"vertical_ionisation_energy": {"eV": {"ωB97M-V": 6.1, "PBE0-D3(BJ)": 6.09, "r²SCAN-D4": 6.05, "B2GP-PLYP-D3(BJ)": 6.13, "CCSD(T)": 6.07}, "agreement": "They agree on its sign, and span 0.08 eV (1% of ωB97M-V's).", "of_which_eV": {"spin–orbit": 0.0}}, "adiabatic_ionisation_energy": {"eV": {"ωB97M-V": 5.56, "PBE0-D3(BJ)": 5.54, "r²SCAN-D4": 5.5, "B2GP-PLYP-D3(BJ)": 5.59, "CCSD(T)": 5.46}, "agreement": "They agree on its sign, and span 0.13 eV (2% of ωB97M-V's).", "of_which_eV": {"zero-point": 0.04, "spin–orbit": 0.0}}, "the_ion's_relaxation_from_the_neutral's_structure_in_ωB97M-V_eV": -0.57, "the_orbital_that_is_emptied_in_ωB97M-V": {"percent_on": {"Cr 3d": 74, "O 2p": 18, "beyond the free atoms' filled and partly filled shells": 4}, "rms_radius_Å": 1.4, "without_that_electron_it_is_a": "quintet"}}, "attachment": {"vertical_electron_affinity": {"eV": {"ωB97M-V": 0.18, "PBE0-D3(BJ)": 0.4, "r²SCAN-D4": 0.63, "B2GP-PLYP-D3(BJ)": 0.22, "CCSD(T)": 0.37}, "agreement": "They agree on its sign, and span 0.45 eV (250% of ωB97M-V's).", "of_which_eV": {"spin–orbit": 0.0}}, "adiabatic_electron_affinity": {"eV": {"ωB97M-V": 0.44, "PBE0-D3(BJ)": 0.58, "r²SCAN-D4": 0.75, "B2GP-PLYP-D3(BJ)": 0.45, "CCSD(T)": 0.56}, "agreement": "They agree on its sign, and span 0.31 eV (70% of ωB97M-V's).", "of_which_eV": {"zero-point": 0.03, "spin–orbit": 0.0}}, "anion's_vertical_detachment_energy": {"eV": {"ωB97M-V": 0.64, "PBE0-D3(BJ)": 0.83, "r²SCAN-D4": 1.06, "B2GP-PLYP-D3(BJ)": 0.68, "CCSD(T)": 0.82}, "agreement": "They agree on its sign, and span 0.42 eV (66% of ωB97M-V's).", "of_which_eV": {"spin–orbit": 0.0}}, "the_ion's_relaxation_from_the_neutral's_structure_in_ωB97M-V_eV": -0.24, "the_extra_electron's_orbital_in_the_relaxed_anion_in_ωB97M-V": {"percent_on": {"Cr 4s": 63, "Cr 3d": 12, "beyond the free atoms' filled and partly filled shells": 20}, "rms_radius_Å": 2.5, "without_that_electron_it_is_a": "sextet"}}, "breaking": {"a_threshold_is": "The least energy that an electron has to bring, for two parts at rest in their lowest forms. An ion can appear later than that, since no barrier or rate of breaking is calculated, and attachment happens only at the molecule's resonances, which aren't calculated either. A negative threshold means that the step gives out energy. To break a bond into neutrals or an ion pair, an electron usually has to excite the molecule first, which can take several eV more than the energy given. Only the breaks that are listed were calculated, and another, such as one within a ligand or the loss of H2 or HX, may need less.", "breaks": [{"parts": [{"species": "Cr", "name": "chromium atom", "spins": {"Cr": "septet", "Cr⁺": "sextet", "Cr⁻": "sextet"}, "in_ωB97M-V_eV": {"adiabatic ionisation energy": 6.77, "adiabatic electron affinity": 0.56}}, {"species": "acac", "name": "the neutral radical of the acetylacetonato ligand", "spins": {"acac": "doublet", "acac⁺": "singlet", "acac⁻": "singlet"}, "in_ωB97M-V_eV": {"adiabatic ionisation energy, to acac⁺ (rearranged)": 8.28, "adiabatic electron affinity": 2.71}, "notes": ["acac⁺ has 1 new O–C contact at a bonding distance (1.54 Å).", "In the search's def2-SVP, the lowest form with the neutral's bonds is a triplet 1.3 eV higher, which may not be a minimum."]}], "thresholds": [{"bond dissociation energy at 0 K": "Cr(acac) → Cr + acac", "eV": {"ωB97M-V": 3.49, "PBE0-D3(BJ)": 3.31, "r²SCAN-D4": 3.35, "B2GP-PLYP-D3(BJ)": 3.62, "CCSD(T)": 3.64}, "agreement": "They agree on its sign, and span 0.33 eV (9% of ωB97M-V's).", "of_which_eV": {"zero-point": -0.08, "spin–orbit": 0.0}}, {"dissociative ionisation": "e⁻ + Cr(acac) → Cr⁺ + acac + 2 e⁻", "eV": {"ωB97M-V": 10.25, "PBE0-D3(BJ)": 10.37, "r²SCAN-D4": 10.72, "B2GP-PLYP-D3(BJ)": 10.38, "CCSD(T)": 10.42}, "agreement": "They agree on its sign, and span 0.47 eV (5% of ωB97M-V's).", "of_which_eV": {"zero-point": -0.08, "spin–orbit": 0.0}, "dissociation_energy_of_Cr(acac)⁺_into_these_in_ωB97M-V_eV": 4.69}, {"dissociative ionisation": "e⁻ + Cr(acac) → Cr + acac⁺ (rearranged) + 2 e⁻", "eV": {"ωB97M-V": 11.77, "PBE0-D3(BJ)": 11.68, "r²SCAN-D4": 11.78, "B2GP-PLYP-D3(BJ)": 11.93, "CCSD(T)": 12.01}, "agreement": "They agree on its sign, and span 0.33 eV (3% of ωB97M-V's).", "of_which_eV": {"zero-point": -0.06, "spin–orbit": 0.0}, "dissociation_energy_of_Cr(acac)⁺_into_these_in_ωB97M-V_eV": 6.21}, {"dissociative attachment": "e⁻ + Cr(acac) → Cr⁻ + acac", "eV": {"ωB97M-V": 2.92, "PBE0-D3(BJ)": 2.99, "r²SCAN-D4": 3.03, "B2GP-PLYP-D3(BJ)": 3.15, "CCSD(T)": 3.01}, "agreement": "They agree on its sign, and span 0.23 eV (8% of ωB97M-V's).", "of_which_eV": {"zero-point": -0.08, "spin–orbit": 0.0}, "dissociation_energy_of_Cr(acac)⁻_into_these_in_ωB97M-V_eV": 3.37}, {"dissociative attachment": "e⁻ + Cr(acac) → Cr + acac⁻", "eV": {"ωB97M-V": 0.77, "PBE0-D3(BJ)": 0.62, "r²SCAN-D4": 0.65, "B2GP-PLYP-D3(BJ)": 0.81, "CCSD(T)": 0.89}, "agreement": "They agree on its sign, and span 0.27 eV (35% of ωB97M-V's).", "of_which_eV": {"zero-point": -0.07, "spin–orbit": 0.0}, "dissociation_energy_of_Cr(acac)⁻_into_these_in_ωB97M-V_eV": 1.22}, {"ion pair": "e⁻ + Cr(acac) → Cr⁺ + acac⁻ + e⁻", "eV": {"ωB97M-V": 7.54, "PBE0-D3(BJ)": 7.69, "r²SCAN-D4": 8.01, "B2GP-PLYP-D3(BJ)": 7.57, "CCSD(T)": 7.67}, "agreement": "They agree on its sign, and span 0.47 eV (6% of ωB97M-V's).", "of_which_eV": {"zero-point": -0.07, "spin–orbit": 0.0}}]}], "notes": ["In ωB97M-V the lowest dissociative ionisation here is e⁻ + Cr(acac) → Cr⁺ + acac + 2 e⁻, at 10.25 eV. It's the lowest in the other methods too.", "In ωB97M-V the lowest dissociative attachment here is e⁻ + Cr(acac) → Cr + acac⁻, at 0.77 eV. It's the lowest in the other methods too."]}, "structures": [{"species": "Cr(acac)", "spin": "sextet", "⟨S²⟩_in_ωB97M-V": 8.75, "spins_relaxed": ["doublet", "quartet", "sextet"], "starts_relaxed": {"by the learned potential": 38, "by DFT": 3}, "in_ωB97X-D3(BJ)": {"parts": [{"part": "Cr", "count": 1, "Hirshfeld_charge_e": 0.34, "Hirshfeld_spin": 4.8}, {"part": "acac", "count": 1, "distances_Å": {"Cr–O": [2.038, 2.038]}, "Hirshfeld_charge_e": -0.34, "Hirshfeld_spin": 0.2}], "angles_degrees": {"O–Cr–O": [99]}, "zero_point_energy_eV": 3.063, "atoms_Å": "Cr 0.000 0.000 0.000; C 2.667 0.916 3.215; C 1.921 0.184 2.119; O 1.065 0.890 1.493; C 2.236 -1.179 1.899; C 1.704 -2.095 0.958; C 2.247 -3.509 0.960; O 0.802 -1.871 0.087; H 1.937 1.308 3.940; H 3.183 1.784 2.774; H 3.396 0.284 3.737; H 3.006 -1.586 2.555; H 1.412 -4.208 1.130; H 3.021 -3.673 1.721; H 2.658 -3.732 -0.036"}}, {"species": "Cr(acac)⁺", "spin": "quintet", "⟨S²⟩_in_ωB97M-V": 6.02, "spins_relaxed": ["singlet", "triplet", "quintet", "septet"], "starts_relaxed": {"by the learned potential": 36, "by DFT": 6}, "in_ωB97X-D3(BJ)": {"parts": [{"part": "Cr", "count": 1, "Hirshfeld_charge_e": 0.9, "Hirshfeld_spin": 3.87}, {"part": "acac", "count": 1, "distances_Å": {"Cr–O": [1.855, 1.855]}, "Hirshfeld_charge_e": 0.1, "Hirshfeld_spin": 0.13}], "angles_degrees": {"O–Cr–O": [96]}, "zero_point_energy_eV": 3.098, "atoms_Å": "Cr 0.000 0.000 0.000; C -3.254 -1.807 -1.849; C -2.477 -0.769 -1.106; O -1.232 -1.068 -0.885; C -3.070 0.432 -0.689; C -2.414 1.457 0.008; C -3.127 2.707 0.413; O -1.161 1.404 0.348; H -4.301 -1.515 -1.997; H -2.776 -1.979 -2.826; H -3.207 -2.757 -1.294; H -4.123 0.580 -0.925; H -2.613 3.573 -0.033; H -4.179 2.702 0.106; H -3.059 2.818 1.507"}}, {"species": "Cr(acac)⁻", "spin": "septet", "⟨S²⟩_in_ωB97M-V": 12.0, "spins_relaxed": ["singlet", "triplet", "quintet", "septet"], "electronic_energies_of_other_low_spins_over_this_one_eV": {"triplet": {"ωB97M-V": 0.17, "PBE0-D3(BJ)": 0.27, "r²SCAN-D4": 0.31, "B2GP-PLYP-D3(BJ)": 0.33, "note": "This is a mixture of spins (⟨S²⟩ is 3.72 in ωB97M-V), so the pure triplet's gap may differ much."}, "quintet": {"ωB97M-V": 0.17, "PBE0-D3(BJ)": 0.41, "r²SCAN-D4": 0.53, "B2GP-PLYP-D3(BJ)": 0.49, "note": "This is a mixture of spins (⟨S²⟩ is 6.74 in ωB97M-V), so the pure quintet's gap may differ much."}}, "starts_relaxed": {"by the learned potential": 36, "by DFT": 6}, "in_ωB97X-D3(BJ)": {"parts": [{"part": "Cr", "count": 1, "Hirshfeld_charge_e": -0.41, "Hirshfeld_spin": 5.78}, {"part": "acac", "count": 1, "distances_Å": {"Cr–O": [2.193, 2.193]}, "Hirshfeld_charge_e": -0.59, "Hirshfeld_spin": 0.22}], "angles_degrees": {"O–Cr–O": [83]}, "zero_point_energy_eV": 3.033, "atoms_Å": "Cr 0.000 0.000 0.000; C 2.850 0.827 3.402; C 2.131 0.039 2.311; O 1.273 0.677 1.653; C 2.486 -1.322 2.136; C 1.922 -2.194 1.172; C 2.429 -3.633 1.131; O 1.033 -1.905 0.333; H 2.102 1.225 4.105; H 3.358 1.689 2.941; H 3.586 0.224 3.955; H 3.254 -1.731 2.796; H 1.576 -4.314 1.282; H 3.200 -3.840 1.888; H 2.838 -3.838 0.129"}}], "run_times": ["search over shapes, conformers and spins, with the learned potential OrbMol-v2 (15 atoms): 57 s on 4 vCPUs (AMD EPYC).", "ωB97X-D3(BJ) relaxations of a neutral species, with its vibrations, and its single points in four functionals and with spin–orbit coupling, and its ions at that structure, its Hartree–Fock orbitals and its dipole in small fields, in PySCF, 2 runs (14 to 15 atoms): 653 to 1,945 s each on 8 vCPUs (AMD EPYC).", "CCSD(T) in a quadruple-zeta basis, in PySCF, 6 runs (15 atoms): 7,780 to 14,969 s each on 32 vCPUs (AMD EPYC, Intel Xeon).", "search over the ions' shapes, conformers and spins, with the learned potential OrbMol-v2, 2 runs (14 to 15 atoms): 69 to 151 s each on 4 vCPUs (AMD EPYC).", "ωB97X-D3(BJ) relaxations of a cation, with its vibrations, and its single points in four functionals and with spin–orbit coupling, in PySCF, 2 runs (14 to 15 atoms): 431 to 1,122 s each on 8 vCPUs (AMD EPYC).", "ωB97X-D3(BJ) relaxations of an anion, with its vibrations, and its single points in four functionals and with spin–orbit coupling, in PySCF, 2 runs (14 to 15 atoms): 517 to 1,695 s each on 8 vCPUs (AMD EPYC, Intel Xeon).", "ωB97X-D3(BJ) relaxations of a neutral species, with its vibrations, and its single points in four functionals and with spin–orbit coupling, and its ions at that structure, its Hartree–Fock orbitals and its dipole in small fields, in PySCF (1 atoms): 39 s on 4 vCPUs (AMD EPYC).", "CCSD(T) in a quadruple-zeta basis, in PySCF, 3 runs (1 atoms): 13 to 25 s each on 4 vCPUs (AMD EPYC).", "ωB97X-D3(BJ) relaxations of a cation, with its vibrations, and its single points in four functionals and with spin–orbit coupling, in PySCF (1 atoms): 21 s on 4 vCPUs (AMD EPYC).", "ωB97X-D3(BJ) relaxations of an anion, with its vibrations, and its single points in four functionals and with spin–orbit coupling, in PySCF (1 atoms): 44 s on 4 vCPUs (AMD EPYC).", "CCSD(T) in a quadruple-zeta basis, in PySCF, 6 runs (14 atoms): 240 to 1,885 s each on 16 vCPUs (AMD EPYC, Intel Xeon)."]}